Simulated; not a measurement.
{"formula": "Ba3Bi2TeO9", "space_group": "P-3c1", "property": "relaxed structure and ground state", "method": {"name": "LDA", "program": "dft", "in_general": "The crystal is relaxed with density functional theory in a plane-wave PAW code, using LDA, the local density approximation, with spin. DFT starts from a learned potential's guess (PET-MAD or PET-OMat) where that lies near the starting structure, and from the starting structure too where the guess goes far. A few collinear magnetic orders are tried wherever a moment survives, and the relaxation keeps the starting symmetry unless such an order lowers it. All this is at 0 K, for perfectly ordered crystals, without zero-point energy, spin–orbit coupling, a Hubbard U or long-range dispersion forces.", "caveats": ["Spin–orbit coupling, which is left out, may narrow this gap. In our tests on 266 insulators with bismuth, pooled over methods from PBE and r²SCAN to hybrids and G₀W₀, it took 0.45 eV off the gap in the median, and up to 1.7.", "Its PAW files were made for PBE, and in tests two programs' LDA formation energies typically differed by 0.01 eV per atom, and by 0.02 in oxides."]}, "values": {"volume_Å3_per_atom": 15.77, "density_g_per_cm3": 7.74, "formation_energy_eV_per_atom": -2.233, "band_gap_eV": 2.11, "least_direct_gap_eV": 2.25, "magnetic_order": "none"}, "structure": {"cell": {"a": 6.138, "c": 14.494}, "sites": [["Ba", "2a", 0, 0, 0.25], ["Ba", "4d", "1/3", "2/3", 0.0848], ["Bi", "4d", "1/3", "2/3", 0.3348], ["Te", "2b", 0, 0, 0], ["O", "6f", 0.4398, 0, 0.25], ["O", "12g", 0.0699, 0.2863, 0.9233]], "relaxed_in": "LDA", "starting_structure": "a measured one from the Crystallography Open Database", "before_relaxation": {"space_group": "P-3c1", "cell": {"a": 6.183, "c": 14.864}, "sites": [["Ba", "2a", 0, 0, 0.25], ["Ba", "4d", "1/3", "2/3", 0.081], ["Bi", "4d", "1/3", "2/3", 0.3314], ["Te", "2b", 0, 0, 0], ["O", "6f", 0.4543, 0, 0.25], ["O", "12g", 0.0866, 0.2882, 0.926]]}}, "measured": ["Measured at an unlisted temperature: a = 6.183 Å and c = 14.864 Å (Park and Woodward, International Journal of Inorganic Materials 2, 153, 2000; COD 1521722). The relaxed volume is 3.9% smaller. In the measured cell, the relaxed fractional coordinates put every atom within 0.11 Å of its measured place."], "notes_on_the_results": {"notes": ["Relaxed Ba₃Bi₂TeO₉: space group P-3c1, 30 atoms in the primitive cell, 15.77 Å³ per atom, 7.74 g/cm³", "Neighbours: Ba1 has 9 O (3 at 2.70 and 6 at 2.97 Å) [3 more O at 3.44 Å]. Ba2 has 9 O (3 at 2.63, 3 at 3.00 and 3 at 3.13 Å) [3 more O at 3.53 Å]. Bi has 6 O (3 at 2.19 and 3 at 2.44 Å). Te has 6 O at 1.94 Å [TeO₆ octahedron]. O1 has 2 Bi at 2.19 Å (161° apart) and 3 Ba (1 at 2.70 and 2 at 3.00 Å). O2 has 1 Te at 1.94 Å, 1 Bi at 2.44 Å and 3 Ba (1 at 2.63, 1 at 2.97 and 1 at 3.13 Å). The shortest Ba–Bi distance is 3.62 Å.", "Formation energy: −2.233 eV per atom, from bcc Ba (space group Im-3m), rhombohedral Bi (space group R-3m), trigonal Te (space group P3_121) and O₂ molecules.", "Magnetism: no moments survive from a start with parallel spins.", "Band gap (LDA): 2.11 eV, indirect, from a point near k = (0.01, 0.25, 0.16) to Γ. The least direct gap is 2.25 eV, at Γ. Spin–orbit coupling, which is left out, may narrow this gap. In our tests on 266 insulators with bismuth, pooled over methods from PBE and r²SCAN to hybrids and G₀W₀, it took 0.45 eV off the gap in the median, and up to 1.7. Here k is in the reciprocal axes of the conventional cell."]}, "run_times": {"this_calculation": ["LDA single point, 2 runs (30 atoms): 21 s (108 k-points) and 24 s (36 k-points, spin-polarised) on 4 vCPUs (Intel Xeon).", "LDA relaxation (30 atoms, 36 k-points, 6 steps): 10 s on 16 vCPUs (Intel Xeon).", "LDA single point with band energies, 2 runs (30 atoms, 36 k-points): 12 s (bands at 34 k-points) and 12 s (bands at 45 k-points) on 16 vCPUs.", "LDA single point with band energies (30 atoms, 36 k-points, bands at 19 k-points): 19 s on 4 vCPUs (Intel Xeon).", "Together these used 13 vCPU-minutes."]}}